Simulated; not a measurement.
{"material": "I4/mcm Ta₅Si₃(211) on R-3m Pt₂Te₃(0001)", "family": "joints between two conductors", "design": {"substrate": "Pt2Te3", "film": "Ta5Si3", "fit": 1}, "method": "One abrupt interface between two stoichiometric slabs in vacuum, at 0 K, with the film strained to the substrate. Indices are on the axes of each space group's standard setting. Each crystal was relaxed beforehand in r²SCAN+rVV10 in VASP. The learned potential PET-MAD ranked its faces and endings, and with D3 chose the arrangement, and but for magnetic metals and some other magnets set the film's thinning and inner displacements and each slab's far face, which DFT holds as they are. r²SCAN+rVV10 in our DFT code (PAW, 480 eV, dipole correction) relaxed up to 6 Å on each side of the interface, and the same atoms of each slab alone, for up to three pairs of endings. The values are those of the pair with the highest work of separation less the cost of its two cuts, which is the potential's less what the bare slabs gain in DFT.", "check_against_measurements": {"summary": "The works were compared with published values for 30 pairs. The 6 pairs of solid elements, whose values rest on estimated surface energies, were 0.27 J/m² off (root mean square), but the 24 of a metal on a carbide, nitride or boride, mostly measured as liquid drops and then raised by 28% (the median by which the solid metals' calculated surface energies exceed their liquids' measured surface tensions), were 1.3 J/m² too high on average, and their differences hardly beat predicting none (1.15 against 1.26 J/m²). The work functions of 41 faces, nearly all of elements, were 0.31 eV off, and 0.11 eV too low on average. Works between other compounds, and the distance, are unchecked. About a fifth of the library was added after this comparison: most of its magnets, ordered alloys and semimetals, every crystal of over 24 atoms, and those with Pr, Nd or a noble gas.", "properties": {"work of separation": {"bar": "missed, with an error in a change of 1.18 J/m², against a bar of 0.45 and 1.44 for predicting no change", "least_change_taken_as_resolved": "1.45 J/m²"}, "contact potential": {"bar": "missed, with an error in a change of 0.41 eV, against a bar of 0.30 and 0.82 for predicting no change", "least_change_taken_as_resolved": "0.45 eV"}}}, "warnings": ["Nothing tests how far the two crystals would react in time, or whether this interface could be grown. Other faces, endings or oxygen contents can give very different values."], "caution": "Some of these results are doubtful; see the notes after them.", "substrate": {"formula": "Pt2Te3", "space_group": "R-3m", "lattice_lengths_A": [4.014, 4.014, 51.778], "face": "(0001)", "cells_in_the_ending": 1, "outer_planes_before_relaxing": "Te, Pt at 1.4 Å, Te at 2.7 Å", "on_the_relaxed_bare_face": "each element's outermost atom lies at a depth of 0.0 Å for Te and 1.4 Å for Pt", "bare_work_function_eV": 4.69}, "film": {"formula": "Ta5Si3", "space_group": "I4/mcm", "lattice_lengths_A": [9.935, 9.935, 5.081], "face": "(211)", "cells_in_the_ending": 1, "outer_planes_before_relaxing": "TaSi₂, Ta₃ at 0.7 Å, Ta₃ at 1.5 Å, TaSi₂ at 2.0 Å", "on_the_relaxed_bare_face": "each element's outermost atom lies at a depth of 0.0 Å for Si and 0.1 Å for Ta", "note": "The lattice lengths are the unstrained crystal's, and the bare levels the strained film's.", "bare_work_function_eV": 4.36}, "fit": "2 cells of Ta₅Si₃(211) on 10 of Pt₂Te₃(0001), with [01-1] along [41-50], in 139.5 Å² and 228 atoms; the film is strained by −2.1% and −4.9% in the plane and +3.1% along its normal", "values": {"work_of_separation_J_per_m2": 1.4, "shortest_distance_across_A": 2.68, "contact_potential_eV": -0.33}, "standard_errors": {}, "definitions": {"work_of_separation_J_per_m2": "The energy to part the interface into two relaxed slabs, with the film still strained.", "shortest_distance_across_A": "The shortest distance between an atom of the substrate and one of the film.", "contact_potential_eV": "The film's work function less the substrate's, on the bare faces that join."}, "search": ["the learned potential PET-MAD, with D3's dispersion, relaxed 48 placings of 3 pairs of endings, and has a work of separation of 1.71 J/m² for this one", "Pt₂Te₃ ends, before relaxing and in one cell of its face, in Te, Pt at 1.4 Å, Te at 2.7 Å", "Ta₅Si₃ ends, before relaxing and in one cell of its face, in TaSi₂, Ta₃ at 0.7 Å, Ta₃ at 1.5 Å, TaSi₂ at 2.0 Å"], "other_endings": ["in the same DFT with Ta₅Si₃ ending in Ta₂Si₂, TaSi₂ at 0.8 Å, Ta₃ at 1.3 Å, Ta₃ at 2.1 Å, which ranks 0.11 J/m² behind: contact potential −0.42 eV and work of separation 1.28 J/m², with a bare work function of 4.27 eV for Ta₅Si₃ and Si–Te nearest across (its joined cell's furthest atom, of Te, moved 1.27 Å; less sure, for a rearranged joined cell and the start of a reaction or of mixing)", "in the same DFT with Ta₅Si₃ ending in TaSi, TaSi₂ at 0.7 Å, Ta₃ at 1.3 Å, Ta₃ at 2.0 Å (the cut goes through a plane of Ta₂Si₂, and leaves it partly filled, with TaSi), which ranks 0.16 J/m² behind: contact potential −0.37 eV and work of separation 1.16 J/m², with a bare work function of 4.32 eV for Ta₅Si₃ and Ta–Te nearest across (its joined cell's furthest atom, of Si, moved 0.43 Å)"], "bonding": "shortest distance across 2.68 Å (Si–Te, the film's atom first); contacts within 1.17 times their covalent radii and 0.7 Å of both atoms' shortest: Si–Te 2.2 per nm² at 2.68–2.81 Å, Ta–Te 15.8 per nm² at 2.76–3.31 Å, Ta–Pt 1.4 per nm² at 2.97–3.35 Å", "structure": {"cell_A": [[-2.007, 10.428, 0.0], [-12.041, -6.952, 0.0], [0.0, 0.0, 43.2]], "symbols": "Te Pt Te Te Pt Pt Te Te Pt Te Te Pt Te Te Pt Pt Te Te Pt Te Te Pt Te Te Pt Pt Te Te Pt Te Te Pt Te Te Pt Pt Te Te Pt Te Te Pt Te Te Pt Pt Te Te Pt Te Te Pt Te Te Pt Pt Te Te Pt Te Te Pt Te Te Pt Pt Te Te Pt Te Te Pt Te Te Pt Pt Te Te Pt Te Te Pt Te Te Pt Pt Te Te Pt Te Te Pt Te Te Pt Pt Te Te Pt Te Ta Si Si Ta Si Ta Si Ta Ta Ta Ta Ta Ta Ta Si Si Ta Si Si Ta Si Ta Si Ta Ta Ta Ta Ta Ta Ta Si Si Ta Si Si Ta Si Ta Si Ta Ta Ta Ta Ta Ta Ta Si Si Ta Si Si Ta Si Ta Si Ta Ta Ta Ta Ta Ta Ta Si Si Ta Si Si Ta Si Ta Si Ta Ta Ta Ta Ta Ta Ta Si Si Ta Si Si Ta Si Ta Si Ta Ta Ta Ta Ta Ta Ta Si Si Ta Si Si Ta Si Ta Si Ta Ta Ta Ta Ta Ta Ta Si Si Ta Si Si Ta Si Ta Si Ta Ta Ta Ta Ta Ta Ta Si Si", "substrate_atoms": 100, "positions_from_the_learned_potential_A": [[-10.04, -1.16, 6.87], [-8.04, -2.32, 8.27], [-10.05, -3.48, 9.64], [-10.03, -1.16, 12.34], [-8.03, -2.32, 13.55], [-8.03, -0.0, 15.01], [-10.03, -1.16, 16.22], [-8.24, -2.57, 18.98], [-10.13, -3.73, 20.54], [-9.21, -1.5, 22.49], [-12.05, 2.31, 6.87], [-10.04, 1.15, 8.27], [-12.05, -0.0, 9.64], [-12.04, 2.32, 12.34], [-10.03, 1.16, 13.55], [-10.03, 3.48, 15.01], [-12.04, 2.32, 16.22], [-10.03, 1.04, 19.06], [-12.1, 0.02, 20.52], [-12.33, 2.5, 21.54], [-6.03, -1.16, 6.87], [-4.02, -2.32, 8.27], [-6.03, -3.48, 9.64], [-6.02, -1.16, 12.34], [-4.01, -2.32, 13.55], [-4.01, -0.0, 15.01], [-6.02, -1.16, 16.22], [-6.02, 8.11, 18.58], [-8.1, 6.84, 20.13], [-5.95, -1.26, 21.3], [-8.04, 2.31, 6.87], [-6.03, 1.15, 8.27], [-8.04, -0.0, 9.64], [-8.03, 2.32, 12.34], [-6.02, 1.16, 13.55], [-6.02, 3.48, 15.01], [-8.03, 2.32, 16.22], [-5.96, 1.44, 19.09], [-7.88, -0.14, 19.9], [-7.56, 1.75, 22.63], [-8.04, -4.64, 6.87], [-8.04, 4.63, 8.27], [-10.05, 3.47, 9.64], [-8.03, -4.63, 12.34], [-8.03, 4.63, 13.55], [-6.02, -3.48, 15.01], [-8.03, -4.63, 16.22], [-8.03, 4.41, 19.11], [-10.11, 3.34, 20.3], [-10.12, 5.42, 21.94], [-4.02, 2.31, 6.87], [-2.02, 1.15, 8.27], [-4.02, -0.0, 9.64], [-4.01, 2.32, 12.34], [-2.01, 1.16, 13.55], [-2.01, 3.48, 15.01], [-4.01, 2.32, 16.22], [-2.15, 1.22, 18.73], [-3.98, -0.01, 20.13], [-3.88, 2.65, 22.04], [-6.03, 5.79, 6.87], [-4.02, 4.63, 8.27], [-6.03, 3.47, 9.64], [-6.02, 5.79, 12.34], [-4.01, 4.63, 13.55], [-4.01, 6.95, 15.01], [-6.02, 5.79, 16.22], [-3.86, 4.72, 18.81], [-5.9, 3.67, 20.58], [-5.91, 6.26, 21.46], [-12.05, -4.64, 6.87], [-10.04, -5.8, 8.27], [-0.01, -0.0, 9.64], [-12.04, -4.63, 12.34], [-10.03, -5.79, 13.55], [-10.03, -3.48, 15.01], [-12.04, -4.63, 16.22], [-10.06, -5.79, 18.7], [-0.09, -0.01, 19.87], [-12.3, -4.94, 21.61], [-2.02, 5.79, 6.87], [-12.05, -2.32, 8.27], [-2.02, 3.47, 9.64], [-2.01, 5.79, 12.34], [-12.04, -2.32, 13.55], [-12.04, -0.0, 15.01], [-2.01, 5.79, 16.22], [-11.93, -2.24, 19.23], [-1.99, 3.5, 20.24], [-2.1, 6.01, 21.93], [-2.02, -1.16, 6.87], [-2.02, 8.11, 8.27], [-4.02, 6.95, 9.64], [-2.01, -1.16, 12.34], [-2.01, 8.11, 13.55], [-0.0, -0.0, 15.01], [-2.01, -1.16, 16.22], [-1.9, 8.05, 18.68], [-3.9, 7.08, 20.03], [-3.93, 9.3, 21.58], [-2.44, -1.28, 36.16], [-4.41, 0.37, 36.27], [-2.66, 3.47, 36.33], [-4.44, 5.26, 36.16], [-6.18, 7.12, 35.91], [-1.61, 5.99, 35.65], [-7.63, 2.33, 35.76], [-5.08, 2.72, 35.19], [-7.35, 4.83, 35.2], [-1.7, 8.77, 34.9], [-9.74, 3.2, 34.47], [-4.07, 7.12, 34.21], [-4.33, -1.28, 34.16], [-2.75, 4.45, 33.88], [-1.79, -0.78, 33.75], [-5.31, 4.72, 33.58], [-6.89, 6.61, 32.99], [-1.73, 6.66, 33.08], [-5.12, 0.83, 32.93], [-6.97, 2.56, 33.01], [-8.56, 4.43, 32.43], [-4.04, 3.05, 32.12], [-5.08, 8.24, 32.09], [-2.54, 8.68, 31.71], [-9.9, 2.07, 31.7], [-4.16, 5.95, 31.5], [-12.24, 0.47, 31.03], [-6.52, 4.37, 30.81], [-1.81, 4.7, 30.81], [-5.32, 1.65, 30.43], [-6.31, 6.87, 30.4], [-7.85, 2.0, 30.11], [-9.42, 3.9, 29.55], [-4.27, 3.88, 29.59], [-2.6, 6.76, 29.5], [-4.48, 8.48, 29.54], [-11.06, 1.68, 28.98], [-13.6, 2.04, 28.64], [-7.58, 5.51, 28.73], [-5.04, 5.95, 28.29], [-12.39, -0.69, 28.29], [-6.65, 3.23, 28.1], [-2.71, 4.67, 27.57], [-9.02, 1.65, 27.43], [-4.3, 1.95, 27.37], [-2.82, 7.57, 26.95], [-8.83, 4.17, 27.03], [-5.32, 7.9, 26.58], [-11.87, 1.2, 26.21], [-6.79, 1.09, 26.26], [-5.12, 4.02, 26.09], [-6.98, 5.78, 26.17], [-1.52, 5.91, 25.53], [-4.09, 6.18, 25.07], [-10.06, 2.81, 25.26], [-7.56, 3.22, 25.07], [-2.94, 3.51, 24.82], [-4.03, 9.14, 24.6], [-5.24, 1.75, 24.36], [-6.44, 7.52, 23.98], [-1.6, 7.94, 23.96], [-5.49, 4.48, 23.5], [-11.05, 1.42, 23.62], [-7.79, 5.31, 23.66], [-9.46, 0.46, 36.16], [-11.43, 2.11, 36.27], [-9.68, 5.2, 36.33], [-9.46, -3.43, 36.16], [-11.19, -1.57, 35.91], [-6.63, -2.7, 35.65], [-0.61, 0.59, 35.76], [-12.1, 4.46, 35.19], [-12.36, -3.86, 35.2], [-6.71, 0.08, 34.9], [-2.71, 1.46, 34.47], [-9.08, -1.57, 34.21], [-11.36, 0.45, 34.16], [-7.76, -4.24, 33.88], [-8.82, 0.95, 33.75], [-10.33, -3.97, 33.58], [-11.91, -2.08, 32.99], [-6.74, -2.03, 33.08], [-12.14, 2.57, 32.93], [-11.99, -6.13, 33.01], [-1.54, 2.69, 32.43], [-11.07, 4.79, 32.12], [-10.09, -0.45, 32.09], [-7.56, -0.01, 31.71], [-2.87, 0.33, 31.7], [-9.18, -2.74, 31.5], [-5.22, -1.27, 31.03], [-11.54, -4.32, 30.81], [-8.83, 6.43, 30.81], [-12.35, 3.38, 30.43], [-11.33, -1.82, 30.4], [-0.82, 0.26, 30.11], [-2.39, 2.16, 29.55], [-9.28, -4.81, 29.59], [-7.62, -1.93, 29.5], [-9.49, -0.21, 29.54], [-4.04, -0.06, 28.98], [-6.56, 0.28, 28.7], [-12.61, -3.19, 28.71], [-10.08, -2.75, 28.29], [-5.34, -2.42, 28.28], [-11.7, -5.47, 28.05], [-7.72, -3.99, 27.61], [-2.0, -0.12, 27.37], [-11.34, 3.73, 27.38], [-7.84, -1.12, 27.01], [-1.8, 2.39, 26.94], [-10.36, -0.76, 26.65], [-4.86, -0.58, 26.19], [-13.82, 2.85, 26.1], [-10.17, -4.68, 26.03], [-11.99, -2.93, 26.13], [-6.53, -2.77, 25.56], [-9.1, -2.48, 25.2], [-3.0, 0.99, 25.18], [-0.53, 1.52, 24.84], [-9.92, 5.32, 24.89], [-9.05, 0.51, 24.76], [-12.21, 3.64, 24.18], [-11.45, -1.0, 24.01], [-6.7, -0.78, 23.96], [-10.44, -3.96, 23.43], [-4.19, -0.4, 23.57], [-0.79, 3.86, 23.59]], "relaxed_positions_A": [[-10.04, -1.16, 6.87], [-8.04, -2.32, 8.27], [-10.05, -3.48, 9.64], [-10.03, -1.16, 12.34], [-8.03, -2.32, 13.55], [-8.03, 0.0, 15.01], [-10.03, -1.16, 16.22], [-8.14, -2.4, 18.95], [-10.01, -3.6, 20.37], [-9.39, -1.67, 22.65], [-12.05, 2.31, 6.87], [-10.04, 1.15, 8.27], [-12.05, -0.0, 9.64], [-12.04, 2.32, 12.34], [-10.03, 1.16, 13.55], [-10.03, 3.48, 15.01], [-12.04, 2.32, 16.22], [-9.98, 1.21, 18.9], [-12.04, 0.14, 20.21], [-12.1, 2.51, 21.59], [-6.03, -1.16, 6.87], [-4.02, -2.32, 8.27], [-6.03, -3.48, 9.64], [-6.02, -1.16, 12.34], [-4.01, -2.32, 13.55], [-4.01, 0.0, 15.01], [-6.02, -1.16, 16.22], [-6.01, 8.18, 18.73], [-8.01, 6.95, 20.19], [-6.07, -1.15, 21.35], [-8.04, 2.31, 6.87], [-6.03, 1.15, 8.27], [-8.04, -0.0, 9.64], [-8.03, 2.32, 12.34], [-6.02, 1.16, 13.55], [-6.02, 3.48, 15.01], [-8.03, 2.32, 16.22], [-5.92, 1.57, 19.2], [-7.9, 0.01, 19.91], [-7.73, 1.56, 22.78], [-8.04, -4.64, 6.87], [-8.04, 4.63, 8.27], [-10.05, 3.47, 9.64], [-8.03, -4.63, 12.34], [-8.03, 4.63, 13.55], [-6.02, -3.48, 15.01], [-8.03, -4.63, 16.22], [-7.89, 4.53, 19.12], [-10.02, 3.49, 20.26], [-9.98, 5.57, 21.87], [-4.02, 2.31, 6.87], [-2.02, 1.15, 8.27], [-4.02, -0.0, 9.64], [-4.01, 2.32, 12.34], [-2.01, 1.16, 13.55], [-2.01, 3.48, 15.01], [-4.01, 2.32, 16.22], [-2.14, 1.29, 18.83], [-3.99, 0.07, 20.27], [-3.89, 2.53, 22.16], [-6.03, 5.79, 6.87], [-4.02, 4.63, 8.27], [-6.03, 3.47, 9.64], [-6.02, 5.79, 12.34], [-4.01, 4.63, 13.55], [-4.01, 6.95, 15.01], [-6.02, 5.79, 16.22], [-3.88, 4.8, 18.87], [-5.83, 3.77, 20.66], [-5.88, 6.28, 21.65], [-12.05, -4.64, 6.87], [-10.04, -5.8, 8.27], [-0.01, -0.0, 9.64], [-12.04, -4.63, 12.34], [-10.03, -5.79, 13.55], [-10.03, -3.48, 15.01], [-12.04, -4.63, 16.22], [-10.02, -5.8, 18.76], [-0.03, 0.04, 20.03], [-12.13, -4.72, 21.43], [-2.02, 5.79, 6.87], [-12.05, -2.32, 8.27], [-2.02, 3.47, 9.64], [-2.01, 5.79, 12.34], [-12.04, -2.32, 13.55], [-12.04, 0.0, 15.01], [-2.01, 5.79, 16.22], [-11.83, -2.15, 19.01], [-1.96, 3.63, 20.23], [-1.83, 5.99, 21.76], [-2.02, -1.16, 6.87], [-2.02, 8.11, 8.27], [-4.02, 6.95, 9.64], [-2.01, -1.16, 12.34], [-2.01, 8.11, 13.55], [0.0, 0.0, 15.01], [-2.01, -1.16, 16.22], [-1.99, 8.2, 18.7], [-3.91, 7.13, 20.16], [-3.89, 9.34, 21.7], [-2.6, -1.47, 36.38], [-4.57, 0.19, 36.49], [-2.82, 3.28, 36.54], [-4.6, 5.07, 36.37], [-6.34, 6.93, 36.13], [-1.77, 5.8, 35.87], [-7.79, 2.14, 35.98], [-5.23, 2.53, 35.4], [-7.51, 4.64, 35.42], [-1.85, 8.58, 35.11], [-9.9, 3.01, 34.68], [-4.22, 6.94, 34.43], [-4.49, -1.47, 34.38], [-2.91, 4.27, 34.09], [-1.95, -0.97, 33.97], [-5.47, 4.53, 33.8], [-7.05, 6.42, 33.2], [-1.88, 6.47, 33.3], [-5.28, 0.64, 33.15], [-7.13, 2.38, 33.23], [-8.72, 4.24, 32.65], [-4.2, 2.87, 32.34], [-5.23, 8.05, 32.31], [-2.7, 8.49, 31.93], [-10.05, 1.88, 31.91], [-4.32, 5.76, 31.71], [-12.4, 0.28, 31.25], [-6.68, 4.18, 31.03], [-1.96, 4.51, 31.02], [-5.48, 1.46, 30.65], [-6.47, 6.68, 30.62], [-8.0, 1.81, 30.33], [-9.57, 3.71, 29.77], [-4.42, 3.69, 29.81], [-2.76, 6.57, 29.72], [-4.63, 8.29, 29.75], [-11.22, 1.49, 29.2], [-13.76, 1.84, 28.87], [-7.75, 5.32, 28.91], [-5.22, 5.74, 28.48], [-12.55, -0.88, 28.51], [-6.83, 3.04, 28.28], [-2.86, 4.47, 27.79], [-9.18, 1.45, 27.6], [-4.45, 1.78, 27.57], [-2.99, 7.36, 27.17], [-9.01, 3.96, 27.2], [-5.48, 7.72, 26.78], [-12.06, 0.96, 26.39], [-6.91, 0.94, 26.44], [-5.27, 3.84, 26.24], [-7.14, 5.57, 26.32], [-1.67, 5.69, 25.79], [-4.26, 6.01, 25.24], [-10.26, 2.6, 25.4], [-7.75, 3.02, 25.21], [-3.04, 3.34, 24.98], [-4.14, 9.0, 24.83], [-5.36, 1.61, 24.5], [-6.53, 7.35, 24.19], [-1.85, 7.59, 24.18], [-5.64, 4.26, 23.58], [-11.35, 1.18, 23.79], [-7.95, 5.14, 23.76], [-9.62, 0.27, 36.38], [-11.59, 1.92, 36.49], [-9.84, 5.01, 36.54], [-9.62, -3.62, 36.37], [-11.35, -1.76, 36.13], [-6.79, -2.89, 35.87], [-0.77, 0.4, 35.98], [-12.26, 4.27, 35.4], [-12.52, -4.05, 35.42], [-6.87, -0.11, 35.11], [-2.87, 1.27, 34.68], [-9.24, -1.75, 34.43], [-11.51, 0.27, 34.38], [-7.92, -4.42, 34.09], [-8.97, 0.76, 33.97], [-10.49, -4.16, 33.8], [-12.07, -2.27, 33.2], [-6.9, -2.22, 33.3], [-12.3, 2.38, 33.15], [-12.15, -6.31, 33.23], [-1.69, 2.51, 32.65], [-11.22, 4.6, 32.34], [-10.25, -0.64, 32.31], [-7.72, -0.2, 31.93], [-3.03, 0.14, 31.91], [-9.34, -2.93, 31.71], [-5.38, -1.46, 31.25], [-11.7, -4.51, 31.03], [-8.99, 6.25, 31.02], [-12.5, 3.2, 30.65], [-11.48, -2.01, 30.62], [-0.98, 0.07, 30.33], [-2.55, 1.97, 29.77], [-9.44, -5.0, 29.81], [-7.78, -2.12, 29.72], [-9.65, -0.4, 29.75], [-4.2, -0.24, 29.2], [-6.73, 0.1, 28.88], [-12.76, -3.38, 28.91], [-10.24, -2.94, 28.5], [-5.51, -2.61, 28.49], [-11.85, -5.65, 28.28], [-7.86, -4.19, 27.78], [-2.16, -0.3, 27.58], [-11.5, 3.51, 27.58], [-7.99, -1.32, 27.17], [-1.96, 2.21, 27.16], [-10.5, -0.95, 26.85], [-5.0, -0.76, 26.37], [-13.96, 2.66, 26.37], [-10.28, -4.87, 26.26], [-12.11, -3.13, 26.31], [-6.66, -2.94, 25.69], [-9.26, -2.67, 25.33], [-3.14, 0.83, 25.37], [-0.66, 1.31, 25.14], [-10.08, 5.08, 25.05], [-9.22, 0.34, 24.91], [-12.46, 3.4, 24.4], [-11.67, -1.24, 24.21], [-6.8, -0.93, 24.12], [-10.48, -4.33, 23.61], [-4.29, -0.57, 23.74], [-0.85, 3.51, 23.76]], "largest_force_eV_per_A": 0.071}, "notes_on_the_results": {"warnings": ["The joined cell has rearranged, moving an atom of Te in Pt₂Te₃ by 1.4 Å, and another search could end elsewhere.", "The crystals have begun to react or mix, and the values include that. These atoms have lost at least half of their shortest bonds to their own crystal, and are bonded to the other: 2 Te of Pt₂Te₃ (from Pt to Ta)."]}, "run_times": ["structure search with the learned potential PET-MAD and D3 (228 atoms): 555 s on 16 vCPUs (AMD EPYC).", "r²SCAN+rVV10 relaxation of a slab in our DFT code, 8 runs (100 to 228 atoms): 150 to 3,667 s each on 16 vCPUs (Intel Xeon).", "r²SCAN+rVV10 single point of a slab in our DFT code, 3 runs (228 atoms): 801 to 1,230 s each on 60 vCPUs (Intel Xeon).", "r²SCAN+rVV10 single point of a slab in our DFT code, 4 runs (100 to 128 atoms): 141 to 376 s each on 16 vCPUs (Intel Xeon)."]}